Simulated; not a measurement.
{"formula": "SrSnO3", "space_group": "I4/mcm", "property": "large polarons", "method": {"name": "r²SCAN, by Fröhlich's model and Feynman's solution of it, from the band masses, the Born charges and the vibrations at Γ", "program": "dft", "known_error": "In our tests on six simple semiconductors and halides, the electrons' coupling lay within 20% of the value that follows from measurements in five (listed by Devreese, arXiv:cond-mat/0004497) and was half of it in CuCl (whose measured phonon we took from memory), and holes, edges of d or f bands and compounds of Pb, Bi or Po weren't tested."}, "notes": ["Spin–orbit coupling is left out. Where the edge is made of the p, d or f levels of Sn, it can change a mass severalfold, and the other values change with the mass.", "Masses are in electron masses, at the polar phonons' energy from each band edge, and α is the Fröhlich coupling. The model leaves out short-range forces, which can trap a carrier whatever its α.", "Here k is in the reciprocal vectors of the cell that is given.", "The remaining notes are on the crystal's structure and ground state.", "A real form can lie above another if it is made at high pressure or temperature. DFT can also misrank two forms, as r²SCAN puts rutile above anatase, and hcp Co above bcc.", "The gap in r²SCAN is typically 20 to 30% too narrow, by our tests."], "caution": "Some of these results are doubtful; see the notes after them.", "values": {"electron_frohlich_coupling": null, "electron_polaron_binding_meV": null, "electron_polaron_mass_m_e": null, "hole_frohlich_coupling": null, "hole_polaron_binding_meV": null, "hole_polaron_mass_m_e": null, "mean_longitudinal_polar_phonon_meV": null}, "structure": {"cell": {"a": 5.675, "c": 8.225}, "sites": [["Sr", "4b", 0, 0.5, 0.25], ["Sn", "4c", 0, 0, 0], ["O", "4a", 0, 0, 0.25], ["O", "8h", 0.1978, 0.6978, 0]], "relaxed_in": "r²SCAN", "starting_structure": "a calculated one from the Materials Project"}, "ground_state": {"method": "r²SCAN", "program": "dft", "energy_above_hull_meV_per_atom": 7, "magnetic_order": "none"}, "notes_on_the_results": {"notes": ["A vibration at Γ is imaginary, at 73i cm⁻¹, so the crystal would distort. That vibration's kinetic energy is 90% O and 10% Sr.", "ε∞ is 3.96. What follows is for the undistorted crystal, and leaves out any vibration that stays imaginary with the long wave's own field. By the others, 1/ε∞ − 1/ε₀, as a mean over directions, is 0.196. The longitudinal polar modes that screen most lie between 34 and 93 meV. Of all this, only ε∞ counts as a value.", "Electrons, at Γ: the conductivity mass is 0.30, and α uses ⟨√m⟩² = 0.30. Summed over the polar modes, α is 1.69, and with a mean phonon of 58 meV the length √(ħ/2mω) is 14.6 Å. The polaron is bound by 101 meV, and its mass is 0.42. None of these numbers for the electrons counts as a value, since the crystal would distort.", "Holes, at a point near k = (0.29, 0.29, 0): the conductivity mass is 2.1, and α uses ⟨√m⟩² = 2.8. Summed over the polar modes, α is 5.18, and with a mean phonon of 58 meV the length √(ħ/2mω) is 4.9 Å. The polaron is bound by 324 meV, and its mass is 41. With the band's anisotropy, the coupling is taken to add to the polaron's mass as α = 7.41 would in a round band. By direction and band, the masses run from about 1.1 to 28 or more, so one mass stands for them only roughly. The polaron's mass is unsure, since at so strong a coupling it rises steeply with any error in α, and the carrier may trap itself. None of these numbers for the holes counts as a value, since the crystal would distort, and since in r²SCAN another valley, or a flat stretch of the band, lies within 0.05 eV of their edge, and the model leaves that out.", "The remaining notes are on the crystal's structure and ground state.", "The crystal lies 7 meV per atom above another structure of this formula, a measured one (COD 9014162) in space group Pnma."]}, "run_times": {"this_property": ["r²SCAN DFPT Γ-point phonons, permittivity and Born charges with their ground state (10 atoms, 5×5×5 k-mesh, 6×6×6 k-mesh for the field's response in a reduced basis): 2.5 min on 16 vCPUs (AMD EPYC).", "r²SCAN single point with band energies, 4 runs (10 atoms, 75 k-points): from 3 s (bands at 21 k-points) to 6 s (bands at 91 k-points) on 4 vCPUs (AMD EPYC), summing to 16 s.", "Together these used 40 vCPU-minutes."]}}